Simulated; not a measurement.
{"formula": "YFe4B2", "space_group": "Cmmm", "property": "orbital make-up of the electronic states", "method": {"name": "r²SCAN, with Löwdin's projections of the states", "program": "our DFT code", "known_error": "In our tests on 61 crystals, our DFT code and VASP agreed within 0.05 eV on a centre and 1 point on a share nine times in ten, but another choice of orbitals often changes a share by 10 to 60% of itself, and typically moves a centre by 0.1 eV, or by 0.3 for an early metal's d and 0.7 for a metal's p."}, "notes": ["Our DFT code projects the states on free atoms' orbitals, made orthogonal by Löwdin's method, and our own script averages over energy, so counts and shares are approximate.", "A shell's centre is the mean energy of the middle 80% of its filled states, over all its element's atoms, and its marks are the means around their 10% and 90% points. Its count includes its share of the bonds, so a formally empty shell has one too.", "Energies are from the Fermi level, and states are counted down to −12 eV, or −17 for Y 4d and B 2p. A shell may have gaps between its marks, so its centre is a mean and needn't be a level. Weight in a distant band can pull a mark far out, and the centre too.", "Densities of states are of both spins, and are converged to about 5%, except beside narrow peaks and in dips. Those at the Fermi level are averaged over about 0.1 eV, so beside a steep edge they take in its tail.", "The rest of the states lies in shells that aren't named, such as most elements' outer s, or in no orbital, as between the atoms. Most metals' empty p shells aren't projected on, so their neighbours' counts and shares take in part of that weight.", "The d shell of Y is wide enough to take in part of the neighbours' states, so its weight in the filled states and at the Fermi level can be too high.", "The remaining notes are on the crystal's structure and ground state.", "r²SCAN puts the magnetic metals Cr, Fe and Co too low in energy beside many of their compounds, so one that has been made can seem unstable, most of all where that element is among its competing phases.", "r²SCAN can give a metal moments that are too large, or that the real one lacks, and can choose the wrong order."], "values": {"filled_shells": {"Y 4d": {"electrons_per_atom": 2.2, "centre_eV": -3.41, "lower_mark_eV": -8.1, "upper_mark_eV": -0.7}, "Fe 3d": {"electrons_per_atom": 6.7, "centre_eV": -2.73, "lower_mark_eV": -4.7, "upper_mark_eV": -0.9}, "B 2p": {"electrons_per_atom": 2.6, "centre_eV": -3.36, "lower_mark_eV": -6.0, "upper_mark_eV": -1.2}}, "states_at_the_fermi_level_per_eV_per_atom": 0.34, "mean_states_per_eV_per_atom_in_ranges_from_the_fermi_level": {"−1.5 to 0 eV": 0.64, "−0.3 to 0 eV": 0.36, "0 to 0.3 eV": 0.47, "0 to 1.5 eV": 0.72}, "shares_at_the_fermi_level_percent": {"Fe 3d": 67, "B 2p": 13, "Y 4d": 12, "the rest": 9}, "states_at_the_fermi_level_per_eV_per_atom_of_its_element": {"Y 4d": 0.28, "Fe 3d": 0.4, "B 2p": 0.15}}, "structure": {"cell": {"a": 3.456, "b": 13.801, "c": 3.456}, "sites": [["Y", "2a", 0, 0, 0], ["Fe", "4i", 0, 0.3231, 0], ["Fe", "4j", 0, 0.1772, 0.5], ["B", "4j", 0, 0.4151, 0.5]], "relaxed_in": "r²SCAN", "starting_structure": "a calculated one from the Alexandria database"}, "ground_state": {"method": "r²SCAN", "program": "our DFT code", "energy_above_hull_meV_per_atom": 111, "magnetic_order": "ferromagnetic"}, "notes_on_the_results": {"notes": ["Within 1.5 eV of the Fermi level the density of states, per eV and atom and averaged over about 0.1 eV, is highest (1.00) at +1.10 eV. Within 1.5 eV of the Fermi level it is lowest (0.33) at −0.05 eV."]}, "run_times": {"this_property": ["Our DFT code, r²SCAN single point with density of states (7 atoms, 1,210 k-points, 7,600-point k-mesh for the density of states, spin-polarised): 71 s on 16 vCPUs (AMD EPYC)."]}}